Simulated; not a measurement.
{"formula": "Mn2Ti3O8", "space_group": "C2/m", "property": "shifts of the vibrations at Γ with pressure", "method": {"name": "harmonic modes at Γ, from force constants by displacements in r²SCAN+U, in cells with 2% less and more volume, with the shape and atoms relaxed, in the same magnetic order", "program": "The DFT code, with our own scripts for the modes and their slopes", "known_error": "We haven't tested a magnet's slopes against measurement, but in 14 insulators without moments, half of 62 measured slopes, all under 10 cm⁻¹ per GPa, were met within 0.4."}, "notes": ["A Grüneisen parameter is −d ln ν/d ln V, and a slope is that times the frequency over the bulk modulus, both at zero pressure and 0 K.", "In our tests, two codes' Grüneisen parameters differed by up to 0.15 for lines above 170 cm⁻¹, and mostly by up to 0.4 for those from 90 to 150, and none under 90 was compared. For a line near 90 cm⁻¹ that pressure softens fast, they were −5.9 and −4.4.", "Polar modes are taken at their transverse frequencies.", "The cell's angles change too, so the axes' changes needn't add up to the volume's.", "The remaining notes are on the crystal's structure and ground state.", "In our tests on oxides of divalent Mn or Ni, the gap in r²SCAN with a U was mostly too narrow, by up to 1.8 eV.", "r²SCAN+U can choose the wrong magnetic order, or give one to a crystal that really has none."], "structure": {"cell": {"a": 10.562, "b": 5.985, "c": 5.001, "beta": 111.04}, "sites": [["Mn", "4i", 0.2795, 0, 0.845], ["Ti", "2a", 0, 0, 0], ["Ti", "4h", 0, 0.2661, 0.5], ["O", "4i", 0.1042, 0, 0.413], ["O", "4i", 0.3953, 0, 0.5705], ["O", "8j", 0.1116, 0.2245, 0.9016]], "relaxed_in": "r²SCAN+U (U = 1.7 eV on Mn and 1.4 eV on Ti)", "starting_structure": "a calculated one from the Alexandria database"}, "values": {"highest_mode_slope_cm-1_per_GPa": 3.9, "highest_mode_gruneisen_parameter": 0.85, "least_gruneisen_parameter_of_modes_from_50_cm-1": 0.4, "modes": [{"frequency_cm-1": 102, "symmetry": "Bg", "allowed_in": "Raman", "gruneisen_parameter": 1.9, "slope_cm-1_per_GPa": 1.3, "kinetic_energy_and_motion": "Ti 71%, Mn 26%"}, {"frequency_cm-1": 141, "symmetry": "Bu", "allowed_in": "infrared", "gruneisen_parameter": 3.1, "slope_cm-1_per_GPa": 2.9, "kinetic_energy_and_motion": "Ti 94%"}, {"frequency_cm-1": 164, "symmetry": "Au", "allowed_in": "infrared", "gruneisen_parameter": 2.1, "slope_cm-1_per_GPa": 2.3, "kinetic_energy_and_motion": "Mn 53%, Ti 43%"}, {"frequency_cm-1": 169, "symmetry": "Ag", "allowed_in": "Raman", "gruneisen_parameter": 2.1, "slope_cm-1_per_GPa": 2.3, "kinetic_energy_and_motion": "Mn 94%"}, {"frequency_cm-1": 170, "symmetry": "Ag", "allowed_in": "Raman", "gruneisen_parameter": 3.08, "slope_cm-1_per_GPa": 3.4, "kinetic_energy_and_motion": "Mn 98%"}, {"frequency_cm-1": 170, "symmetry": "Bg", "allowed_in": "Raman", "gruneisen_parameter": 2.26, "slope_cm-1_per_GPa": 2.5, "kinetic_energy_and_motion": "Mn 49%, Ti 41%"}, {"frequency_cm-1": 186, "symmetry": "Bu", "allowed_in": "infrared", "gruneisen_parameter": 2.44, "slope_cm-1_per_GPa": 3.0, "kinetic_energy_and_motion": "Mn 70%, Ti 19%"}, {"frequency_cm-1": 192, "symmetry": "Bu", "allowed_in": "infrared", "gruneisen_parameter": 3.1, "slope_cm-1_per_GPa": 3.9, "kinetic_energy_and_motion": "Mn 54%, O 37%"}, {"frequency_cm-1": 226, "symmetry": "Au", "allowed_in": "infrared", "gruneisen_parameter": 3.47, "slope_cm-1_per_GPa": 5.1, "kinetic_energy_and_motion": "Ti 44%, O 40%, Mn 16%; stretches Ti–O"}, {"frequency_cm-1": 226, "symmetry": "Bu", "allowed_in": "infrared", "gruneisen_parameter": 2.93, "slope_cm-1_per_GPa": 4.3, "kinetic_energy_and_motion": "O 57%, Ti 35%; stretches Ti–O"}, {"frequency_cm-1": 238, "symmetry": "Bg", "allowed_in": "Raman", "gruneisen_parameter": 1.3, "slope_cm-1_per_GPa": 2.0, "kinetic_energy_and_motion": "O 91%"}, {"frequency_cm-1": 254, "symmetry": "Ag", "allowed_in": "Raman", "gruneisen_parameter": 0.4, "slope_cm-1_per_GPa": 0.7, "kinetic_energy_and_motion": "O 94%"}, {"frequency_cm-1": 301, "symmetry": "Bg", "allowed_in": "Raman", "gruneisen_parameter": 0.99, "slope_cm-1_per_GPa": 1.9, "kinetic_energy_and_motion": "Ti 52%, O 26%, Mn 23%"}, {"frequency_cm-1": 306, "symmetry": "Au", "allowed_in": "infrared", "gruneisen_parameter": 0.54, "slope_cm-1_per_GPa": 1.1, "kinetic_energy_and_motion": "O 91%"}, {"frequency_cm-1": 315, "symmetry": "Bu", "allowed_in": "infrared", "gruneisen_parameter": 0.87, "slope_cm-1_per_GPa": 1.8, "kinetic_energy_and_motion": "O 84%"}, {"frequency_cm-1": 316, "symmetry": "Au", "allowed_in": "infrared", "gruneisen_parameter": 1.78, "slope_cm-1_per_GPa": 3.7, "kinetic_energy_and_motion": "Ti 51%, O 48%; stretches Ti–O"}, {"frequency_cm-1": 334, "symmetry": "Bu", "allowed_in": "infrared", "gruneisen_parameter": 1.3, "slope_cm-1_per_GPa": 2.9, "kinetic_energy_and_motion": "O 92%"}, {"frequency_cm-1": 393, "symmetry": "Ag", "allowed_in": "Raman", "gruneisen_parameter": 0.88, "slope_cm-1_per_GPa": 2.3, "kinetic_energy_and_motion": "O 99%"}, {"frequency_cm-1": 398, "symmetry": "Bg", "allowed_in": "Raman", "gruneisen_parameter": 0.99, "slope_cm-1_per_GPa": 2.6, "kinetic_energy_and_motion": "O 94%; stretches Ti–O"}, {"frequency_cm-1": 414, "symmetry": "Bg", "allowed_in": "Raman", "gruneisen_parameter": 1.79, "slope_cm-1_per_GPa": 4.9, "kinetic_energy_and_motion": "O 86%; stretches Ti–O"}, {"frequency_cm-1": 425, "symmetry": "Au", "allowed_in": "infrared", "gruneisen_parameter": 1.48, "slope_cm-1_per_GPa": 4.1, "kinetic_energy_and_motion": "O 98%; stretches Ti–O"}, {"frequency_cm-1": 439, "symmetry": "Ag", "allowed_in": "Raman", "gruneisen_parameter": 1.24, "slope_cm-1_per_GPa": 3.6, "kinetic_energy_and_motion": "Ti 52%, O 46%"}, {"frequency_cm-1": 441, "symmetry": "Bg", "allowed_in": "Raman", "gruneisen_parameter": 1.21, "slope_cm-1_per_GPa": 3.5, "kinetic_energy_and_motion": "O 97%; stretches Ti–O"}, {"frequency_cm-1": 445, "symmetry": "Bu", "allowed_in": "infrared", "gruneisen_parameter": 0.97, "slope_cm-1_per_GPa": 2.8, "kinetic_energy_and_motion": "Ti 55%, O 45%"}, {"frequency_cm-1": 465, "symmetry": "Ag", "allowed_in": "Raman", "gruneisen_parameter": 0.86, "slope_cm-1_per_GPa": 2.6, "kinetic_energy_and_motion": "O 100%; stretches Ti–O"}, {"frequency_cm-1": 480, "symmetry": "Bu", "allowed_in": "infrared", "gruneisen_parameter": 0.81, "slope_cm-1_per_GPa": 2.5, "kinetic_energy_and_motion": "O 95%; stretches Ti–O"}, {"frequency_cm-1": 481, "symmetry": "Au", "allowed_in": "infrared", "gruneisen_parameter": 1.65, "slope_cm-1_per_GPa": 5.2, "kinetic_energy_and_motion": "O 89%; stretches Ti–O"}, {"frequency_cm-1": 520, "symmetry": "Bu", "allowed_in": "infrared", "gruneisen_parameter": 1.15, "slope_cm-1_per_GPa": 3.9, "kinetic_energy_and_motion": "Ti 51%, O 46%; stretches Ti–O"}, {"frequency_cm-1": 526, "symmetry": "Ag", "allowed_in": "Raman", "gruneisen_parameter": 0.88, "slope_cm-1_per_GPa": 3.0, "kinetic_energy_and_motion": "O 77%, Ti 23%"}, {"frequency_cm-1": 570, "symmetry": "Bu", "allowed_in": "infrared", "gruneisen_parameter": 1.2, "slope_cm-1_per_GPa": 4.5, "kinetic_energy_and_motion": "O 79%, Ti 21%; stretches Ti–O"}, {"frequency_cm-1": 575, "symmetry": "Bg", "allowed_in": "Raman", "gruneisen_parameter": 1.37, "slope_cm-1_per_GPa": 5.2, "kinetic_energy_and_motion": "O 93%; stretches Ti–O"}, {"frequency_cm-1": 589, "symmetry": "Ag", "allowed_in": "Raman", "gruneisen_parameter": 1.02, "slope_cm-1_per_GPa": 4.0, "kinetic_energy_and_motion": "O 85%, Ti 15%; stretches Ti–O"}, {"frequency_cm-1": 616, "symmetry": "Bu", "allowed_in": "infrared", "gruneisen_parameter": 1.08, "slope_cm-1_per_GPa": 4.4, "kinetic_energy_and_motion": "O 81%, Ti 19%; stretches Ti–O"}, {"frequency_cm-1": 647, "symmetry": "Au", "allowed_in": "infrared", "gruneisen_parameter": 0.66, "slope_cm-1_per_GPa": 2.8, "kinetic_energy_and_motion": "O 96%; stretches Ti–O"}, {"frequency_cm-1": 669, "symmetry": "Ag", "allowed_in": "Raman", "gruneisen_parameter": 0.88, "slope_cm-1_per_GPa": 3.9, "kinetic_energy_and_motion": "O 99%; stretches Ti–O"}, {"frequency_cm-1": 691, "symmetry": "Ag", "allowed_in": "Raman", "gruneisen_parameter": 0.85, "slope_cm-1_per_GPa": 3.9, "kinetic_energy_and_motion": "O 95%; stretches Ti–O"}], "bulk_modulus_GPa": 152, "percent_change_of_axes_for_1_percent_of_volume": {"a": 0.35, "b": 0.25, "c": 0.27}}, "ground_state": {"method": "r²SCAN+U", "program": "dft", "energy_above_hull_meV_per_atom": 35, "magnetic_order": "antiferromagnetic"}, "notes_on_the_results": {"notes": ["A separate calculation of its harmonic spectrum, by frozen waves, found no imaginary mode at its own wavevectors."]}, "run_times": {"this_property": ["r²SCAN+U relaxation in a fixed cell, 7 runs (26 atoms, 160 k-points, spin-polarised): from 28 s (2 steps) to 2.1 min (5 steps) on 16 vCPUs (AMD EPYC), summing to 9.1 min.", "r²SCAN+U finite-difference Γ-point phonons with their ground state, 3 runs (26 atoms, 64 k-points, spin-polarised): 7.8 to 16 min each on 16 vCPUs, summing to 38 min.", "Together these used 13 vCPU-hours."]}}